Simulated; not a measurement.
{"material": "amorphous SiO₂/largely crystalline HfO₂ with an oxide layer of 75% Pm and 25% Ce", "family": "dipole layers between amorphous silica and largely crystalline hafnia", "design": {"dopant": "Ce", "codopant": "Pm", "share": 75}, "added_cations_1e14_per_cm2": {"Ce": 1.81, "Pm": 5.44}, "method": "Learned potentials made this structure. NEP89 quenched the two films, and PET-MAD relaxed them, and then, with every mass set to 25 u, melted the middle of the stack at 5000 K, held it at 3200 K for 4.5 ps, cooled it to 1400 K in 9 ps and then to 100 K, and relaxed it. r²SCAN in our DFT code at 500 eV (PAW, Γ point, dipole correction) then relaxed it for up to 12 steps, towards 0.12 eV/Å. Atoms tagged 0 stayed where the potentials put them, and those tagged 2 moved as one body. The undoped stacks' and crystalline oxides' values were calculated beforehand in our DFT code, with the same PAW files. A threshold shift is the vacuum step of a blank, which is the same stack with a layer of HfO₂, less this stack's. The learned potential is poor for open 4f shells, so it melted La in place of Pm, and only the DFT relaxation tells the two apart. There Pm is trivalent, with its 4f electrons held in the core, so their levels are left out of the gap.", "check_against_measurements": "This method missed its check: for six elements, differences between mean shifts were 0.32 V off, where 0.25 was allowed and predicting no change gives 0.44. That supports a large change's direction, and not its size. The other quantities are unchecked. No measured shift was compared for Ce. No measured shift was compared for Pm.", "limits": "There is no silicon channel, gate metal or fixed charge, and the layer was put at the interface by hand. The potentials have no explicit long-range electrostatics. PET-MAD's energies favour large dipoles more than r²SCAN's do, so it probably exaggerates differences between layers. The slab's free faces can set its gap. The melt's height is fixed by an assumed volume for each oxide, which the added thickness mostly repeats.", "note": "This is one small glass. Its step scatters from glass to glass by 0.6 to 1.2 V, depending on the layer, so only the mean of many is a prediction. A state's shares are as our DFT code divides it among the atoms, and another division would give other shares.", "caution": "Some of these results are doubtful; see the notes after them.", "zero_of_the_shifts": "The blank only adds HfO₂ to HfO₂, which should shift nothing, yet its vacuum step lies 0.26 ± 0.05 V from that of the stack with no layer, for an unknown cause. So the zero of these shifts is unsure by about that much, and those from the blank were mostly more negative than the measured ones.", "threshold_shift_of_all_cells_V": {"mean": -0.546, "standard_error": 0.064, "cells": 127, "mean_from_the_stack_with_no_layer": -0.279}, "r2SCAN": {"vacuum_step_hafnia_less_silica_eV": -0.86, "slab_gap_eV": 1.577, "highest_filled_state_shares": {"O": 0.92, "Si": 0.0, "Hf": 0.03, "Pm": 0.02, "Ce": 0.02}, "lowest_empty_state_shares": {"O": 0.05, "Si": 0.0, "Hf": 0.0, "Pm": 0.0, "Ce": 0.95}, "threshold_shift_V": -0.66, "largest_force_left_eV_per_angstrom": 0.07, "dopants": {"Ce": {"effective_coordination_number": 5.21, "oxygen_bond_angstrom": 2.251, "share_of_its_oxygens_on_Si": 0.0, "share_of_its_oxygens_on_Hf": 0.91}, "Pm": {"effective_coordination_number": 5.21, "oxygen_bond_angstrom": 2.361, "share_of_its_oxygens_on_Si": 0.48, "share_of_its_oxygens_on_Hf": 0.57}}, "Si_O_Si_bridges": 41, "oxygens_on_one_Si": 14, "O_O_bonds": 0}, "structure_from_the_learned_potentials": {"cell_angstrom": [10.5, 10.5, 30.0], "elements": "O Si O Si O O O Si O O Si Si O O Si Si O Si O Si O O O O O O Si O O Si Si O Si O O O O O O O O O Si O Si Si Si Si O O O O O O O O Si Si O O O O Si Si O O Si O O O O Si O O Hf O Hf O O O O O O O Hf Hf O Hf O O O O O O O O O O O Hf O Hf O O O Hf Hf O Hf O Hf O O O O Hf O O O O O Hf Hf Hf O Hf O Hf O O O O O Hf Hf O Hf Hf Hf O Hf O Hf O Pm O Ce O O O O Pm O O O O Pm Pm O O Pm O Ce O Pm", "tags": "100110101110011100010110001110011100100000011001011110001000101100111110121121111111111222122111222222212111222122212121222111112221211222211122111111111111111111111", "positions_angstrom": [[1.085, 0.665, 10.753], [8.084, 5.656, 6.811], [2.458, 1.23, 8.008], [2.074, 0.21, 15.337], [3.857, 6.009, 10.148], [4.621, 7.228, 5.716], [2.514, 2.704, 10.068], [8.967, 0.831, 7.396], [5.984, 10.027, 20.224], [6.019, 7.823, 10.629], [2.384, 1.539, 11.202], [7.81, 8.662, 7.013], [7.625, 8.585, 8.646], [8.316, 6.782, 10.792], [6.382, 9.562, 13.814], [6.576, 9.129, 9.771], [8.011, 5.58, 8.44], [2.859, 3.557, 5.978], [8.404, 7.239, 6.484], [0.039, 4.522, 11.755], [5.014, 1.647, 7.454], [10.454, 4.217, 15.935], [6.494, 6.143, 19.303], [6.356, 9.006, 6.381], [0.539, 3.223, 8.176], [4.599, 8.04, 8.18], [6.295, 3.439, 10.99], [9.56, 4.563, 10.468], [3.601, 0.482, 11.48], [5.016, 5.669, 6.13], [3.93, 6.607, 8.606], [7.289, 10.189, 10.772], [1.213, 7.413, 9.376], [3.233, 6.313, 12.771], [9.648, 1.973, 6.447], [4.716, 5.544, 7.708], [5.053, 3.24, 11.969], [10.43, 6.488, 9.164], [6.643, 5.344, 6.046], [5.637, 10.237, 8.97], [2.336, 6.854, 8.364], [2.965, 3.714, 7.59], [6.07, 1.26, 8.601], [8.899, 0.871, 12.626], [6.79, 6.466, 11.304], [10.417, 3.417, 6.657], [4.815, 8.59, 6.65], [8.436, 10.018, 11.899], [9.85, 0.458, 8.69], [9.709, 9.478, 11.042], [8.554, 2.924, 14.347], [2.401, 2.304, 12.623], [1.812, 7.34, 10.914], [3.967, 4.629, 5.384], [7.546, 1.38, 7.954], [0.984, 8.976, 9.256], [8.775, 2.463, 12.817], [3.644, 0.997, 6.866], [3.87, 9.921, 6.435], [9.304, 4.615, 6.427], [6.076, 2.417, 9.74], [1.226, 3.705, 5.675], [9.03, 5.865, 9.673], [2.689, 5.989, 11.305], [8.76, 9.914, 6.608], [3.258, 1.998, 5.619], [0.124, 10.19, 9.892], [6.768, 9.351, 15.374], [6.403, 5.028, 10.582], [1.605, 4.777, 11.303], [8.985, 7.439, 15.791], [2.073, 2.758, 8.542], [10.385, 2.806, 18.529], [3.19, 9.11, 22.795], [6.945, 4.617, 20.538], [8.292, 2.771, 20.965], [1.438, 7.996, 23.08], [1.444, 7.896, 21.054], [1.508, 5.423, 20.118], [5.118, 2.81, 21.054], [3.06, 8.835, 19.332], [1.038, 9.565, 14.656], [1.272, 1.616, 15.541], [4.666, 7.549, 15.89], [3.242, 3.24, 20.244], [3.163, 6.823, 20.381], [0.659, 0.066, 20.068], [10.189, 0.083, 24.183], [8.438, 4.181, 24.609], [4.936, 4.18, 24.616], [3.379, 6.482, 18.359], [8.44, 1.375, 24.558], [1.441, 9.435, 24.607], [10.396, 7.461, 18.74], [7.877, 8.591, 18.247], [4.336, 5.057, 20.306], [10.188, 9.111, 22.794], [8.437, 9.433, 24.609], [4.938, 6.623, 24.559], [3.19, 5.33, 24.185], [10.186, 1.333, 22.598], [3.19, 0.08, 24.186], [1.435, 6.625, 24.552], [5.446, 8.321, 18.118], [1.434, 1.376, 24.555], [10.111, 1.935, 20.244], [10.324, 6.484, 20.492], [8.653, 0.633, 19.487], [6.689, 0.081, 24.185], [3.191, 3.861, 22.794], [8.437, 2.745, 23.083], [6.49, 3.521, 18.913], [6.684, 3.862, 22.796], [3.19, 1.334, 22.603], [4.939, 9.432, 24.612], [4.441, 1.812, 13.236], [6.683, 6.584, 22.603], [1.417, 2.675, 20.979], [6.686, 9.112, 22.793], [3.263, 3.676, 18.327], [10.188, 6.583, 22.599], [8.437, 7.996, 23.083], [6.687, 5.33, 24.187], [9.555, 9.302, 19.145], [8.784, 5.259, 20.424], [0.104, 8.516, 16.132], [4.879, 7.764, 21.004], [2.578, 10.267, 20.537], [1.441, 4.183, 24.609], [3.19, 6.584, 22.601], [4.942, 1.374, 24.561], [3.5, 1.238, 19.75], [8.44, 6.622, 24.553], [6.77, 7.856, 16.62], [6.576, 8.123, 19.864], [10.19, 3.859, 22.794], [4.938, 7.994, 23.084], [1.44, 2.745, 23.082], [10.189, 5.331, 24.182], [8.576, 8.155, 20.778], [3.478, 8.308, 17.312], [7.652, 3.052, 11.816], [4.938, 2.744, 23.086], [6.687, 1.336, 22.601], [4.814, 5.704, 14.406], [1.66, 7.462, 16.61], [6.539, 1.379, 20.09], [6.729, 6.198, 12.896], [3.273, 0.303, 14.252], [7.783, 9.076, 13.031], [10.27, 3.016, 12.339], [3.076, 8.997, 12.722], [5.127, 8.645, 13.329], [4.219, 3.248, 14.524], [6.037, 0.616, 13.5], [10.103, 10.016, 17.292], [1.358, 5.211, 17.587], [9.705, 2.051, 16.52], [2.952, 5.056, 15.916], [6.644, 5.839, 16.13], [8.629, 5.431, 14.608], [10.306, 5.476, 13.027], [4.968, 4.984, 17.95], [2.658, 10.044, 16.685], [1.829, 3.756, 14.41]]}, "structure_after_r2SCAN": {"cell_angstrom": [10.5, 10.5, 30.0], "elements": "O Si O Si O O O Si O O Si Si O O Si Si O Si O Si O O O O O O Si O O Si Si O Si O O O O O O O O O Si O Si Si Si Si O O O O O O O O Si Si O O O O Si Si O O Si O O O O Si O O Hf O Hf O O O O O O O Hf Hf O Hf O O O O O O O O O O O Hf O Hf O O O Hf Hf O Hf O Hf O O O O Hf O O O O O Hf Hf Hf O Hf O Hf O O O O O Hf Hf O Hf Hf Hf O Hf O Hf O Pm O Ce O O O O Pm O O O O Pm Pm O O Pm O Ce O Pm", "tags": "100110101110011100010110001110011100100000011001011110001000101100111110121121111111111222122111222222212111222122212121222111112221211222211122111111111111111111111", "positions_angstrom": [[1.054, 0.688, 10.731], [8.084, 5.656, 6.811], [2.458, 1.23, 8.008], [1.861, 0.125, 15.143], [3.821, 5.979, 10.141], [4.621, 7.228, 5.716], [2.494, 2.74, 10.074], [8.967, 0.831, 7.396], [5.469, 9.999, 19.975], [6.014, 7.789, 10.58], [2.357, 1.543, 11.179], [7.81, 8.662, 7.013], [7.625, 8.585, 8.646], [8.301, 6.746, 10.791], [6.347, 9.62, 13.737], [6.572, 9.121, 9.767], [8.011, 5.58, 8.44], [2.859, 3.557, 5.978], [8.404, 7.239, 6.484], [-0.027, 4.617, 11.819], [5.014, 1.647, 7.454], [10.363, 4.2, 15.726], [5.965, 6.125, 19.033], [6.356, 9.006, 6.381], [0.539, 3.223, 8.176], [4.599, 8.04, 8.18], [6.276, 3.443, 10.99], [9.606, 4.544, 10.451], [3.585, 0.497, 11.426], [5.016, 5.669, 6.13], [3.93, 6.607, 8.606], [7.277, 10.171, 10.784], [1.209, 7.416, 9.367], [3.293, 6.445, 12.732], [9.648, 1.973, 6.447], [4.716, 5.544, 7.708], [5.067, 3.264, 12.027], [10.43, 6.488, 9.164], [6.643, 5.344, 6.046], [5.637, 10.237, 8.97], [2.336, 6.854, 8.364], [2.965, 3.714, 7.59], [6.07, 1.26, 8.601], [8.945, 0.924, 12.534], [6.766, 6.441, 11.28], [10.417, 3.417, 6.657], [4.815, 8.59, 6.65], [8.455, 10.039, 11.885], [9.85, 0.458, 8.69], [9.703, 9.461, 11.026], [8.384, 2.856, 14.351], [2.361, 2.302, 12.601], [1.798, 7.35, 10.908], [3.967, 4.629, 5.384], [7.546, 1.38, 7.954], [0.984, 8.976, 9.256], [8.732, 2.486, 12.818], [3.644, 0.997, 6.866], [3.87, 9.921, 6.435], [9.304, 4.615, 6.427], [6.052, 2.397, 9.763], [1.226, 3.705, 5.675], [9.034, 5.846, 9.675], [2.68, 6.017, 11.324], [8.76, 9.914, 6.608], [3.258, 1.998, 5.619], [0.114, 10.184, 9.885], [6.546, 9.32, 15.308], [6.363, 5.016, 10.545], [1.592, 4.816, 11.502], [8.714, 7.36, 15.619], [2.073, 2.758, 8.542], [9.854, 2.775, 18.304], [2.684, 9.106, 22.55], [6.406, 4.627, 20.294], [7.786, 2.779, 20.714], [0.931, 7.992, 22.835], [0.956, 7.919, 20.806], [0.973, 5.464, 19.808], [4.614, 2.754, 20.811], [2.593, 8.775, 19.051], [0.786, 9.534, 14.504], [1.136, 1.583, 15.332], [4.402, 7.435, 15.637], [2.729, 3.18, 20.03], [2.684, 6.791, 20.151], [0.174, 0.059, 19.815], [9.682, 0.079, 23.938], [7.931, 4.177, 24.364], [4.43, 4.176, 24.372], [2.995, 6.442, 18.152], [7.933, 1.371, 24.313], [0.934, 9.431, 24.362], [9.973, 7.508, 18.442], [7.447, 8.547, 18.033], [3.832, 4.997, 20.105], [9.681, 9.107, 22.549], [7.93, 9.429, 24.364], [4.431, 6.62, 24.315], [2.683, 5.326, 23.94], [9.679, 1.33, 22.354], [2.684, 0.076, 23.941], [0.929, 6.621, 24.307], [5.046, 8.313, 17.876], [0.928, 1.372, 24.311], [9.61, 1.921, 20.018], [9.796, 6.528, 20.226], [8.147, 0.601, 19.308], [6.182, 0.077, 23.94], [2.684, 3.857, 22.549], [7.93, 2.741, 22.838], [5.942, 3.491, 18.685], [6.178, 3.858, 22.551], [2.683, 1.33, 22.358], [4.432, 9.428, 24.368], [4.382, 1.784, 13.216], [6.176, 6.58, 22.358], [0.89, 2.704, 20.742], [6.179, 9.108, 22.548], [2.662, 3.643, 18.126], [9.681, 6.579, 22.354], [7.93, 7.992, 22.838], [6.18, 5.326, 23.942], [9.094, 9.331, 18.876], [8.247, 5.31, 20.192], [-0.221, 8.485, 15.966], [4.388, 7.742, 20.761], [2.082, 10.184, 20.268], [0.934, 4.179, 24.364], [2.683, 6.58, 22.357], [4.435, 1.371, 24.317], [2.962, 1.195, 19.517], [7.933, 6.618, 24.308], [6.413, 7.744, 16.428], [6.104, 8.104, 19.633], [9.683, 3.855, 22.549], [4.432, 7.99, 22.839], [0.933, 2.741, 22.837], [9.683, 5.327, 23.937], [8.12, 8.152, 20.534], [3.158, 8.217, 17.063], [7.664, 3.102, 11.783], [4.431, 2.74, 22.841], [6.18, 1.332, 22.357], [4.757, 5.535, 14.243], [1.328, 7.375, 16.364], [6.076, 1.354, 19.887], [6.673, 6.149, 12.872], [3.132, 0.209, 14.126], [7.816, 9.169, 13.078], [10.238, 3.138, 12.503], [3.107, 8.983, 12.607], [5.154, 8.756, 13.086], [4.112, 3.203, 14.517], [6.036, 0.7, 13.51], [9.696, 10.064, 17.034], [1.037, 5.275, 17.408], [9.594, 2.005, 16.267], [2.909, 5.001, 15.872], [6.409, 5.714, 15.876], [8.492, 5.378, 14.554], [10.075, 5.654, 12.959], [4.448, 4.852, 17.642], [2.383, 9.996, 16.527], [1.738, 3.635, 14.391]]}, "notes_on_the_results": {"known_limit": "Where our DFT code holds a lanthanide's 4f shell in the core, it uses pslibrary's PAW files with an added f projector. That projector was set by agreement with VASP, so a repeat in VASP isn't wholly independent. "}, "run_times": ["melt and quench of 2 cells with the learned potential PET-MAD, 64 runs (165 atoms): 2,588 to 6,067 s each on 4 vCPUs (AMD EPYC, Intel Xeon).", "r²SCAN relaxation in our DFT code, 128 runs (165 atoms): 529 to 2,604 s each on 16 vCPUs (AMD EPYC, Intel Xeon).", "HSE06 single point in our DFT code, 4 runs (165 atoms): 817 to 1,322 s each on 16 vCPUs (AMD EPYC, Intel Xeon)."]}